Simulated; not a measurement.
{"molecule": "SiF4(py)", "what": "The cross section and rate for the ionisation of tetrafluoro(pyridine)silicon by electrons, with its polarisability, in the gas", "formula": "C5H5F4NSi", "ligands": {"py": "pyridine"}, "about": "Each species is calculated as one molecule in vacuum, in its lowest form found. Molecules are chosen to fill series, and some have never been made.", "series": ["The ions of MF4(py), in the gas", "The ions of SiF4L (L neutral), in the gas"], "method": {"structure": "The lowest form found of the neutral, a singlet, from starts that the learned potential OrbMol-v2 proposed. It was relaxed in ωB97X-D3(BJ), in PySCF.", "cross_section": "The binary-encounter-Bethe (BEB) model of Kim and Rudd (Phys. Rev. A 50, 3954), a formula with no fitted constant, on the binding and kinetic energies of Hartree–Fock orbitals from PySCF 2.15.1. Those are in def2-TZVP. The level with the largest share (100%) of the orbital that ωB97X-D3(BJ)'s ion lacks is moved to ωB97M-V's vertical ionisation energy, as is any that lies above that, and the others keep Hartree–Fock's energies, which are often too deep. The rates depend strongly on those levels, so they're rougher than the peak. It's the total over all the ions that a collision gives, but leaves out excitation followed by autoionisation. Orbitals of like energies are listed together. Atoms beyond Ne have that basis uncontracted, and SBKJC core potentials, after Huo and Kim (Chem. Phys. Lett. 319, 576). Ionisation from those cores is left out.", "on_G₀W₀'s_levels": "The same sum, on ωB97X-D3(BJ)'s orbitals in that basis, with their binding energies from PySCF's G₀W₀ (density-fitted, by analytic continuation), and with no level moved. Each estimates a band of the photoelectron spectrum, without spin–orbit coupling, though beyond about 20 eV a real band often breaks up into satellites. Levels that DFT puts deeper than 40 eV only keep DFT's energies, and are marked so. A level's make-up is Löwdin's, in the free atoms' orbitals.", "dipole_and_polarisability": "ωB97M-V without its VV10 term, in PySCF, with all electrons in x2c-TZVPPall and diffuse functions. The polarisability is the electronic part alone, from the dipole in small static fields."}, "checks_against_measurements": ["On 13 measured peak cross sections of main-group molecules (etchants, CO2 and halides of Si, Ga, Ge and Sn), BEB on Hartree–Fock's levels is off by a mean of 1.54 Å² (20.6%), and it misses the limits that were set beforehand (20% in values, 50% in their differences, and 85% of those with the right sign). Its mean signed error is -9.8%, and its largest is 3.71 Å². Its differences between related molecules are 38% off, and 10 of the 11 that are clearly not zero have the right sign. On those 13, BEB on G₀W₀'s levels is off by 22.7%, and misses the limits too. On 7 more (alcohols, oxides of nitrogen and C2H2), which are too few to judge, the two are off by 12.5% and 20.6%, or 16.1% and 19.5% with a rough value for SiMe4.", "The rates, and the cross sections away from the peak, aren't checked.", "On 240 measured photoelectron bands up to 20 eV, of 50 small closed-shell molecules with no metal (matched in order), G₀W₀ is off by a mean of 0.24 eV (1.6%) and at most 1.0 eV, which passes the limit of 3% that was set beforehand. On 58 measured first bands of closed shells, many with heavy atoms, G₀W₀ is off by a mean of 0.15 eV (1.3%) and at most 0.5 eV, which passes the limit of 3% that was set beforehand. Radicals' aren't checked.", "On 16 measured polarisabilities (of hydrides, halides, three metallocenes and OsO4), ωB97M-V is off by a mean of 0.31 Å³ (3.6%), which passes the limit of 6% that was set beforehand, as do its trends. It had no case like this one, so this counts as unchecked."], "vertical_ionisation_energy_eV": {"ωB97M-V": 10.62, "PBE0-D3(BJ)": 10.6, "r²SCAN-D4": 10.45, "B2GP-PLYP-D3(BJ)": 10.72}, "Hartree–Fock_orbitals_[binding_eV,kinetic_eV,electrons]": [[10.5, 28.9, 2, "moved to the ionisation energy"], [11.7, 33.4, 2], [13.6, 53.6, 2], [15.2, 39.4, 2], [15.9, 55.1, 2], [16.1, 86.4, 2], [16.4, 64.0, 4], [17.2, 47.9, 2], [17.2, 83.0, 2], [17.3, 70.8, 2], [18.1, 77.3, 6], [18.4, 75.1, 2], [18.7, 38.2, 2], [19.2, 56.7, 2], [19.3, 48.9, 2], [19.7, 74.0, 4], [21.0, 41.7, 2], [22.0, 59.4, 2], [24.6, 42.5, 4], [29.3, 44.1, 2], [30.8, 44.2, 2], [35.9, 49.9, 2], [41.8, 105.1, 2], [43.2, 101.4, 6], [307.5, 435.9, 10], [425.4, 601.9, 2], [714.9, 1013.3, 8]], "BEB_cross_section_Å²": {"12 eV": 0.191, "15 eV": 0.881, "20 eV": 2.96, "30 eV": 8.08, "50 eV": 13.5, "70 eV": 15.5, "100 eV": 16.1, "200 eV": 14.0, "500 eV": 8.88, "1000 eV": 5.55}, "its_peak": {"eV": 98, "Å²": 16.1}, "BEB_rate_coefficient_for_Maxwellian_electrons_m³_per_s": {"kT = 2 eV": {"value": 1.4e-16, "with_the_methods'_highest_and_lowest_ionisation_energies": [1.4e-16, 1.5e-16]}, "kT = 3 eV": {"value": 1.4e-15, "with_the_methods'_highest_and_lowest_ionisation_energies": [1.4e-15, 1.5e-15]}, "kT = 5 eV": {"value": 1.2e-14, "with_the_methods'_highest_and_lowest_ionisation_energies": [1.2e-14, 1.2e-14]}, "kT = 10 eV": {"value": 7.9e-14, "with_the_methods'_highest_and_lowest_ionisation_energies": [7.8e-14, 7.9e-14]}}, "on_G₀W₀'s_levels": {"G₀W₀_levels_[binding_eV,kinetic_eV,electrons,make-up]": [[10.7, 31.5, 2, "97% C 2p"], [11.6, 38.4, 2, "65% C 2p, 28% N 2p"], [12.2, 61.3, 2, "40% N 2p, 22% F 2p"], [14.0, 88.8, 4, "96% F 2p"], [14.2, 46.3, 2, "53% C 2p, 25% H 1s"], [14.6, 72.9, 2, "66% F 2p, 22% C 2p"], [15.0, 88.0, 2, "99% F 2p"], [15.1, 64.4, 2, "66% F 2p, 25% C 2p"], [15.6, 70.1, 4, "70% F 2p"], [15.7, 45.5, 2, "37% C 2p, 32% F 2p"], [15.8, 79.1, 4, "90% F 2p"], [16.2, 40.0, 2, "60% C 2p, 21% H 1s"], [17.2, 57.2, 2, "50% F 2p"], [17.4, 43.8, 4, "53% C 2p"], [17.5, 71.4, 4, "77% F 2p"], [19.2, 55.2, 2, "51% F 2p, 20% C 2p"], [19.5, 40.2, 2, "30% C 2p, 22% F 2p"], [21.7, 43.2, 4, "41% C 2p, 29% C 2s"], [25.4, 45.1, 2, "59% C 2s"], [26.4, 45.4, 2, "55% C 2s, 26% C 2p"], [30.5, 50.8, 2, "38% N 2s, 33% C 2s"], [36.0, 106.0, 2, "89% F 2s"], [36.9, 104.6, 4, "87% F 2s"], [37.6, 94.8, 2, "81% F 2s"], [281.4, 435.4, 10, "99% C 1s", "DFT's"], [394.1, 601.3, 2, "100% N 1s", "DFT's"], [673.1, 1012.8, 8, "100% F 1s", "DFT's"]], "BEB_cross_section_Å²": {"12 eV": 0.183, "15 eV": 1.04, "20 eV": 4.2, "30 eV": 10.2, "50 eV": 16.3, "70 eV": 18.3, "100 eV": 18.8, "200 eV": 16.2, "500 eV": 10.1, "1000 eV": 6.29}, "its_peak": {"eV": 93, "Å²": 18.9}, "BEB_rate_coefficient_for_Maxwellian_electrons_m³_per_s": {"kT = 2 eV": 1.7e-16, "kT = 3 eV": 1.8e-15, "kT = 5 eV": 1.5e-14, "kT = 10 eV": 9.9e-14}, "agreement": "Its first level, at 10.70 eV, is 1% above ωB97M-V's vertical ionisation energy. Its peak is 17% above that on Hartree–Fock's levels, and its rate at kT = 3 eV is 29% above theirs."}, "in_ωB97M-V": {"dipole_moment_D": 7.82, "mean_polarisability_Å³": 12.8}, "atoms_in_ωB97X-D3(BJ)_Å": "Si 0.000 0.000 0.000; F -0.427 1.496 -0.378; F 1.351 -0.190 0.838; F -1.018 -0.183 1.236; F -0.558 -1.221 -0.872; C 2.257 1.222 -1.477; C 3.186 1.504 -2.470; C 3.154 0.757 -3.648; C 2.194 -0.243 -3.782; C 1.301 -0.461 -2.737; N 1.336 0.257 -1.610; H 2.239 1.777 -0.537; H 3.919 2.298 -2.316; H 3.871 0.953 -4.450; H 2.129 -0.855 -4.684; H 0.530 -1.230 -2.789", "run_times": ["ωB97X-D3(BJ) relaxations of a neutral species, with its vibrations, and its single points in four functionals and with spin–orbit coupling, and its ions at that structure, its Hartree–Fock orbitals and its dipole in small fields, in PySCF (16 atoms): 784 s on 8 vCPUs (AMD EPYC).", "ωB97X-D3(BJ) single points of a neutral and its cation, with the neutral's Hartree–Fock orbitals and G0W0 levels, in PySCF (16 atoms): 166 s on 8 vCPUs (Intel Xeon)."]}